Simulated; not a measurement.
{"formula": "BaLa2NiO5", "space_group": "Immm", "property": "electronic permittivity and Born charges", "method": {"name": "HSE06 perturbation theory, with the ions held, on the structure from r²SCAN+U (U = 2.4 eV on Ni), in its magnetic order and averaged over that order's domains", "program": "dft", "known_error": "In our tests of HSE06 on 15 magnetic insulators, beside four in which it gave no value or didn't finish, the electronic permittivity was typically 6% from the measured one, and no crystal's mean error was much over 10%, except in two compounds of Eu, whose values were 20 and 51% too high."}, "notes": ["The indices and the reflectance, at normal incidence, hold well below the gap and above the vibrations, and the polarisability is by Clausius and Mossotti's relation. A single permittivity is a mean over directions, and the single index and the reflectance follow from the mean electronic permittivity. The principal indices are listed lowest first, and the birefringence is their spread.", "Tensors have x along a and y in the plane of a and b, and a Born tensor is that of the atom at its site's listed position, with a row for each direction of the field. An element's sites are numbered in the structure's order.", "The structure's stability wasn't tested in HSE06.", "The remaining notes are on the crystal's structure and ground state.", "In our tests on oxides of divalent Mn or Ni, the gap in r²SCAN with a U was mostly too narrow, by up to 1.8 eV.", "r²SCAN+U can choose the wrong magnetic order, or give one to a crystal that really has none."], "values": {"electronic_permittivity": 4.27, "refractive_index": 2.07, "principal_refractive_indices": [2.045, 2.062, 2.094], "birefringence": 0.05, "reflectance_below_the_gap": 0.121, "electronic_polarisability_Å3_per_formula_unit": 17.3, "electronic_permittivity_tensor": [[4.25, 0, 0], [0, 4.18, 0], [0, 0, 4.39]], "born_charges_e": [{"site": "Ba", "mean": 2.83, "tensor": [[2.8, 0, 0], [0, 3.17, 0], [0, 0, 2.52]]}, {"site": "La", "mean": 3.99, "tensor": [[3.87, 0, 0], [0, 3.75, 0], [0, 0, 4.34]]}, {"site": "Ni", "mean": 1.92, "tensor": [[1.9, 0, 0], [0, 1.67, 0], [0, 0, 2.2]]}, {"site": "O1", "mean": -2.42, "tensor": [[-2.49, 0, 0], [0, -1.57, 0], [0, 0, -3.2]]}, {"site": "O2", "mean": -2.58, "tensor": [[-2.49, 0, 0], [0, -2.69, 0.43], [0, 0.47, -2.55]]}]}, "structure": {"cell": {"a": 3.888, "b": 6.038, "c": 11.851}, "sites": [["Ba", "2a", 0, 0, 0], ["La", "4j", 0.5, 0, 0.2979], ["Ni", "2c", 0.5, 0.5, 0], ["O", "2d", 0.5, 0, 0.5], ["O", "8l", 0, 0.2422, 0.3584]], "relaxed_in": "r²SCAN+U (U = 2.4 eV on Ni)", "starting_structure": "a calculated one from the Open Quantum Materials Database"}, "ground_state": {"method": "r²SCAN+U", "program": "dft", "energy_above_hull_meV_per_atom": 0, "magnetic_order": "antiferromagnetic"}, "run_times": {"this_property": ["HSE06 single point (18 atoms, 3×3×3 k-mesh, spin-polarised): 31 s on 16 vCPUs (AMD EPYC).", "HSE06 DFPT permittivity and Born charges with their ground state (18 atoms, 3×3×3 k-mesh, further k-points of its own for the field's response, spin-polarised): 3.2 min on 32 vCPUs (AMD EPYC).", "Together these used 1.8 vCPU-hours."]}}